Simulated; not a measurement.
{"formula": "Ba2Pt6AlSi", "space_group": "R-3m", "property": "Bader charges", "method": {"name": "r²SCAN, with Bader's analysis of the density", "program": "our DFT code", "known_error": "In our tests on over 100 crystals, our DFT code's and VASP's mean charges of an element differed by 0.01 e in the median, and by about 0.3 e at most, in perchlorates, where our DFT code's match a calculation with all the electrons."}, "notes": ["A Bader charge is not an oxidation state: in a salt it's usually smaller, and in an alloy it also counts how the atoms share the space.", "Our own script averages the atoms' charges, and gives any maximum of the density on a bond between two like atoms of a non-metal or metalloid to those atoms.", "Electrons between the atoms, as in an electride, count as an atom's unless the density has a maximum there.", "The values leave out spin–orbit coupling."], "values": {"mean_charges_e": {"Ba": 1.38, "Pt": -1.02, "Al": 2.04, "Si": 1.33}, "mean_basin_volumes_Å3": {"Ba": 25.3, "Pt": 24.4, "Al": 6.4, "Si": 9.8}}, "structure": {"cell": {"a": 6.649, "c": 16.738}, "sites": [["Ba", "6c", 0, 0, 0.2926], ["Pt", "18h", 0.1354, 0.8646, 0.1202], ["Al", "3a", 0, 0, 0], ["Si", "3b", 0, 0, 0.5]], "relaxed_in": "r²SCAN", "starting_structure": "a calculated one from the Alexandria database"}, "ground_state": {"method": "r²SCAN", "program": "our DFT code", "energy_above_hull_meV_per_atom": 61, "magnetic_order": "none"}, "run_times": {"this_property": ["Our DFT code, r²SCAN single point with Bader charges (10 atoms, 432 k-points): 25 s on 4 vCPUs (AMD EPYC)."]}}